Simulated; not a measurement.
{"formula": "C10H10Br2Cl4CoN2", "space_group": "P-1", "property": "Bader charges", "method": {"name": "r²SCAN+rVV10, with Bader's analysis of the density", "program": "our DFT code", "known_error": "In our tests on over 100 crystals, our DFT code's and VASP's mean charges of an element differed by 0.01 e in the median, and by about 0.3 e at most, in perchlorates, where our DFT code's match a calculation with all the electrons."}, "notes": ["Sites are numbered by element in the order of the structure's list, and are given only where an element's atoms differ by 0.05 e or more.", "A Bader charge is not an oxidation state: in a salt it's usually smaller, and in an alloy it also counts how the atoms share the space.", "Our own script averages the atoms' charges, and gives any maximum of the density on a bond between two like atoms of a non-metal or metalloid to those atoms.", "The remaining notes are on the crystal's structure and ground state.", "Without a U, the gap in r²SCAN+rVV10 of a compound with moments on an open d shell can be several times too narrow.", "r²SCAN+rVV10 can choose the wrong magnetic order, or give one to a crystal that really has none."], "caution": "The crystal's structure or ground state is in some doubt; see the notes after the results.", "structure": {"cell": {"a": 6.754, "b": 8.965, "c": 13.426, "alpha": 86.11, "beta": 84.1, "gamma": 86.61}, "sites": [["N", "2i", 0.0693, 0.3627, 0.1096], ["N", "2i", 0.1556, 0.2805, 0.6008], ["H", "2i", 0.0593, 0.9383, 0.1101], ["H", "2i", 0.0657, 0.1235, 0.3541], ["H", "2i", 0.0759, 0.4767, 0.1108], ["H", "2i", 0.112, 0.594, 0.4001], ["H", "2i", 0.1779, 0.3174, 0.6705], ["H", "2i", 0.2179, 0.629, 0.8206], ["H", "2i", 0.3576, 0.0711, 0.0335], ["H", "2i", 0.3553, 0.3511, 0.0382], ["H", "2i", 0.3704, 0.0464, 0.4347], ["H", "2i", 0.4213, 0.1561, 0.6005], ["Co", "2i", 0.4222, 0.6566, 0.2061], ["C", "2i", 0.0112, 0.673, 0.4405], ["C", "2i", 0.0459, 0.7286, 0.5302], ["C", "2i", 0.0616, 0.0592, 0.1094], ["C", "2i", 0.0964, 0.7023, 0.8501], ["C", "2i", 0.0905, 0.1687, 0.4244], ["C", "2i", 0.1019, 0.8559, 0.8495], ["C", "2i", 0.2283, 0.1328, 0.0671], ["C", "2i", 0.2302, 0.2865, 0.0683], ["C", "2i", 0.2617, 0.1244, 0.4702], ["C", "2i", 0.2921, 0.1823, 0.5596], ["Br", "2i", 0.2806, 0.6634, 0.5883], ["Br", "2i", 0.3369, 0.9463, 0.7957], ["Cl", "2i", 0.2384, 0.3461, 0.816], ["Cl", "2i", 0.2909, 0.6743, 0.058], ["Cl", "2i", 0.2968, 0.8569, 0.291], ["Cl", "2i", 0.3388, 0.4414, 0.2925]], "relaxed_in": "r²SCAN+rVV10", "starting_structure": "a measured one from the Crystallography Open Database"}, "values": {"mean_charges_e": {"N": -1.35, "H": 0.22, "Co": 1.16, "C": 0.21, "Br": 0.0, "Cl": -0.69}, "charges_of_unlike_sites_e": {"H1": 0.15, "H2": 0.12, "H3": 0.51, "H4": 0.19, "H5": 0.52, "H6": 0.18, "H7": 0.1, "H8": 0.18, "H9": 0.11, "H10": 0.16, "C1": 0.54, "C2": -0.05, "C3": 0.02, "C4": 0.54, "C5": 0.03, "C6": -0.06, "C7": 0.05, "C8": 0.5, "C9": 0.04, "C10": 0.48}, "mean_basin_volumes_Å3": {"N": 13.7, "H": 5.2, "Co": 12.9, "C": 10.5, "Br": 35.7, "Cl": 33.2}}, "ground_state": {"method": "r²SCAN+rVV10", "program": "our DFT code", "energy_above_hull_meV_per_atom": 209, "magnetic_order": "ferromagnetic", "kind_of_order_is_decided_in_this_method": false}, "notes_on_the_results": {"notes": ["The remaining notes are on the crystal's structure and ground state.", "The magnetic order is undecided, since the lowest states are too close to rank with confidence."]}, "run_times": {"this_property": ["Our DFT code, r²SCAN+rVV10 single point with Bader charges (58 atoms, 48 k-points, spin-polarised): 3.6 min on 16 vCPUs (Intel Xeon)."]}}